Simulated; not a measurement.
{"material": "Pnma NiGe(001) on Fm-3m Ni(100)", "family": "joints between two conductors", "design": {"substrate": "Ni", "film": "NiGe", "fit": 1}, "method": "One abrupt interface between two stoichiometric slabs in vacuum, at 0 K, with the film strained to the substrate. Indices are on the axes of each space group's standard setting. Each crystal was relaxed beforehand in r²SCAN+rVV10 in VASP. The learned potential PET-MAD ranked its faces and endings, and with D3 chose the arrangement, and but for magnetic metals and some other magnets set the film's thinning and inner displacements and each slab's far face, which DFT holds as they are. r²SCAN+rVV10 in our DFT code (PAW, 480 eV, dipole correction) relaxed up to 6 Å on each side of the interface, and the same atoms of each slab alone, for up to three pairs of endings. The values are those of the pair with the highest work of separation less the cost of its two cuts, which is the potential's less what the bare slabs gain in DFT.", "check_against_measurements": {"summary": "The works were compared with published values for 30 pairs. The 6 pairs of solid elements, whose values rest on estimated surface energies, were 0.27 J/m² off (root mean square), but the 24 of a metal on a carbide, nitride or boride, mostly measured as liquid drops and then raised by 28% (the median by which the solid metals' calculated surface energies exceed their liquids' measured surface tensions), were 1.3 J/m² too high on average, and their differences hardly beat predicting none (1.15 against 1.26 J/m²). The work functions of 41 faces, nearly all of elements, were 0.31 eV off, and 0.11 eV too low on average. Works between other compounds, and the distance, are unchecked. About a fifth of the library was added after this comparison: most of its magnets, ordered alloys and semimetals, every crystal of over 24 atoms, and those with Pr, Nd or a noble gas.", "properties": {"work of separation": {"bar": "missed, with an error in a change of 1.18 J/m², against a bar of 0.45 and 1.44 for predicting no change", "least_change_taken_as_resolved": "1.45 J/m²"}, "contact potential": {"bar": "missed, with an error in a change of 0.41 eV, against a bar of 0.30 and 0.82 for predicting no change", "least_change_taken_as_resolved": "0.45 eV"}}}, "warnings": ["Nothing tests how far the two crystals would react in time, or whether this interface could be grown. Other faces, endings or oxygen contents can give very different values."], "caution": "Some of these results are doubtful; see the notes after them.", "substrate": {"formula": "Ni", "space_group": "Fm-3m", "lattice_lengths_A": [3.469, 3.469, 3.469], "face": "(100)", "cells_in_the_ending": 1, "outer_planes_before_relaxing": "Ni, Ni at 1.7 Å", "bare_work_function_eV": 5.06}, "film": {"formula": "NiGe", "space_group": "Pnma", "lattice_lengths_A": [5.315, 3.426, 5.777], "face": "(001)", "cells_in_the_ending": 1, "outer_planes_before_relaxing": "Ge, Ni at 0.6 Å, Ni at 1.3 Å, Ge at 1.9 Å", "on_the_relaxed_bare_face": "each element's outermost atom lies at a depth of 0.0 Å for Ge and 0.7 Å for Ni", "note": "The lattice lengths are the unstrained crystal's, and the bare levels the strained film's.", "bare_work_function_eV": 4.6}, "fit": "2 cells of NiGe(001) on 6 of Ni(100), with [010] along [001], in 36.1 Å² and 74 atoms; the film is strained by +1.3% and −2.1% in the plane and +0.8% along its normal", "values": {"work_of_separation_J_per_m2": 3.71, "shortest_distance_across_A": 2.27, "contact_potential_eV": -0.46}, "standard_errors": {}, "definitions": {"work_of_separation_J_per_m2": "The energy to part the interface into two relaxed slabs, with the film still strained.", "shortest_distance_across_A": "The shortest distance between an atom of the substrate and one of the film.", "contact_potential_eV": "The film's work function less the substrate's, on the bare faces that join."}, "search": ["the learned potential PET-MAD, with D3's dispersion, relaxed 32 placings, and has a work of separation of 4.13 J/m² for this one", "NiGe ends, before relaxing and in one cell of its face, in Ge, Ni at 0.6 Å, Ni at 1.3 Å, Ge at 1.9 Å", "in the search, ferromagnetic Ni kept its bulk's structure throughout"], "other_endings": [], "bonding": "shortest distance across 2.27 Å (Ge–Ni, the film's atom first); contacts within 1.17 times their covalent radii and 0.7 Å of both atoms' shortest: Ge–Ni 33.2 per nm² at 2.27–2.53 Å, Ni–Ni 30.5 per nm² at 2.43–2.85 Å", "structure": {"cell_A": [[2.453, 2.453, 0.0], [-7.359, 7.359, 0.0], [0.0, 0.0, 35.84]], "symbols": "Ni Ni Ni Ni Ni Ni Ni Ni Ni Ni Ni Ni Ni Ni Ni Ni Ni Ni Ni Ni Ni Ni Ni Ni Ni Ni Ni Ni Ni Ni Ni Ni Ni Ni Ni Ni Ni Ni Ni Ni Ni Ni Ge Ni Ni Ge Ge Ni Ni Ge Ge Ni Ni Ge Ge Ni Ni Ge Ge Ni Ni Ge Ge Ni Ni Ge Ge Ni Ni Ge Ge Ni Ni Ge", "substrate_atoms": 42, "positions_from_the_learned_potential_A": [[-4.91, 4.91, 6.75], [-3.68, 6.13, 8.48], [-4.91, 4.91, 10.21], [-3.68, 6.13, 11.95], [-4.91, 4.91, 13.68], [-3.68, 6.13, 15.42], [-4.91, 4.91, 17.15], [-4.91, 7.36, 6.75], [-6.13, 6.13, 8.48], [-4.91, 7.36, 10.21], [-6.13, 6.13, 11.95], [-4.91, 7.36, 13.68], [-6.13, 6.13, 15.42], [-4.91, 7.36, 17.15], [-2.45, 2.45, 6.75], [-1.23, 3.68, 8.48], [-2.45, 2.45, 10.21], [-1.23, 3.68, 11.95], [-2.45, 2.45, 13.68], [-1.23, 3.68, 15.42], [-2.45, 2.45, 17.15], [-2.45, 4.91, 6.75], [-3.68, 3.68, 8.48], [-2.45, 4.91, 10.21], [-1.23, 6.13, 11.95], [-2.45, 4.91, 13.68], [-1.23, 6.13, 15.42], [-2.45, 4.91, 17.15], [0.0, 0.0, 6.75], [1.23, 1.23, 8.48], [0.0, 0.0, 10.21], [1.23, 1.23, 11.95], [0.0, 0.0, 13.68], [1.23, 1.23, 15.42], [0.0, 0.0, 17.15], [0.0, 2.45, 6.75], [-1.23, 1.23, 8.48], [0.0, 2.45, 10.21], [1.23, 3.68, 11.95], [0.0, 2.45, 13.68], [1.23, 3.68, 15.42], [0.0, 2.45, 17.15], [-2.07, 6.97, 29.09], [-4.33, 6.78, 28.53], [-2.53, 4.98, 27.99], [-0.23, 5.12, 27.44], [-3.68, 6.13, 26.32], [-1.36, 6.26, 25.73], [0.47, 4.43, 25.12], [-1.86, 4.31, 24.47], [-2.06, 6.96, 23.43], [-4.37, 6.81, 22.9], [-2.61, 5.05, 22.17], [-0.36, 5.25, 21.47], [-3.61, 6.07, 18.87], [-1.2, 6.1, 19.41], [0.99, 3.91, 19.05], [-1.33, 3.78, 18.75], [1.61, 3.29, 29.09], [-0.65, 3.1, 28.53], [1.15, 1.3, 27.99], [-3.9, 8.8, 27.44], [-0.0, 2.45, 26.32], [2.32, 2.58, 25.73], [-3.21, 8.11, 25.12], [-5.54, 7.99, 24.47], [1.62, 3.28, 23.43], [-0.76, 3.21, 22.76], [1.21, 1.24, 22.29], [-3.6, 8.51, 21.47], [0.01, 2.44, 20.71], [2.38, 2.52, 20.35], [-5.95, 5.95, 19.07], [-6.04, 8.49, 18.76]], "relaxed_positions_A": [[-4.91, 4.91, 6.75], [-3.68, 6.13, 8.48], [-4.91, 4.91, 10.21], [-3.68, 6.13, 11.95], [-4.92, 4.92, 13.67], [-3.68, 6.14, 15.36], [-4.87, 4.87, 17.15], [-4.91, 7.36, 6.75], [-6.13, 6.13, 8.48], [-4.91, 7.36, 10.21], [-6.13, 6.13, 11.95], [-4.91, 7.37, 13.68], [-6.13, 6.13, 15.43], [-4.85, 7.3, 17.13], [-2.45, 2.45, 6.75], [-1.23, 3.68, 8.48], [-2.45, 2.45, 10.21], [-1.23, 3.68, 11.95], [-2.44, 2.44, 13.68], [-1.22, 3.68, 15.37], [-2.49, 2.49, 17.07], [-2.45, 4.91, 6.75], [-3.68, 3.68, 8.48], [-2.45, 4.91, 10.21], [-1.23, 6.13, 11.95], [-2.45, 4.9, 13.67], [-1.24, 6.15, 15.37], [-2.5, 4.95, 17.1], [0.0, 0.0, 6.75], [1.23, 1.23, 8.48], [0.0, 0.0, 10.21], [1.23, 1.23, 11.95], [0.0, -0.0, 13.7], [1.23, 1.22, 15.43], [0.01, -0.0, 17.21], [0.0, 2.45, 6.75], [-1.23, 1.23, 8.48], [0.0, 2.45, 10.21], [1.23, 3.68, 11.95], [0.01, 2.45, 13.69], [1.24, 3.67, 15.44], [-0.0, 2.46, 17.2], [-2.07, 6.97, 29.1], [-4.33, 6.78, 28.54], [-2.54, 4.99, 27.99], [-0.23, 5.13, 27.45], [-3.68, 6.13, 26.33], [-1.36, 6.27, 25.74], [0.46, 4.44, 25.13], [-1.87, 4.31, 24.47], [-2.07, 6.97, 23.44], [-4.37, 6.82, 22.9], [-2.59, 5.04, 22.18], [-0.32, 5.22, 21.45], [-3.61, 6.06, 18.95], [-1.19, 6.1, 19.36], [0.9, 4.0, 19.14], [-1.36, 3.81, 18.7], [1.61, 3.29, 29.1], [-0.66, 3.1, 28.54], [1.14, 1.31, 27.99], [-3.91, 8.81, 27.45], [-0.01, 2.45, 26.33], [2.32, 2.59, 25.74], [-3.22, 8.12, 25.13], [-5.55, 7.99, 24.47], [1.63, 3.27, 23.44], [-0.76, 3.2, 22.8], [1.22, 1.23, 22.29], [-3.6, 8.5, 21.46], [0.01, 2.44, 20.74], [2.38, 2.53, 20.33], [-5.94, 5.94, 19.05], [-6.0, 8.45, 18.8]], "largest_force_eV_per_A": 0.069}, "notes_on_the_results": {"warnings": ["The joined cell has rearranged, moving an atom of Ge in NiGe by 1.6 Å, and another search could end elsewhere."]}, "run_times": ["structure search with the learned potential PET-MAD and D3 (74 atoms): 140 s on 16 vCPUs (AMD EPYC).", "r²SCAN+rVV10 relaxation of a slab in our DFT code, 3 runs (32 to 74 atoms): 77 to 1,279 s each on 16 vCPUs (AMD EPYC, Intel Xeon).", "r²SCAN+rVV10 single point of a slab in our DFT code, 3 runs (32 to 74 atoms): 47 to 734 s each on 16 vCPUs (AMD EPYC, Intel Xeon)."]}